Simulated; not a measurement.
{"formula": "Sc2O3", "space_group": "Ia-3", "property": "elastic stiffness", "method": {"name": "r²SCAN, from the stresses under strains of about 1% with the atoms relaxed, at 0 K", "program": "our DFT code", "known_error": "In our tests of r²SCAN on semiconductors and insulators without moments, the bulk modulus was typically 6% from the measured one (167 crystals), and the shear modulus 4%, mostly too high (57)."}, "notes": ["The constants are the independent ones, in Voigt's notation.", "The first three moduli are a polycrystal's, as Hill's means of Reuss's and Voigt's bounds, and they give the sound speeds and the Debye temperature. The hydrostatic bulk modulus is a single crystal's, in the limit of zero pressure. The minimum conductivity is Cahill's estimate of what vibrations alone would carry in the same solid fully disordered, at high temperature, and isn't the crystal's.", "An elastically stable crystal can still have unstable vibrations.", "The remaining notes are on the crystal's structure and ground state.", "The gap in r²SCAN is typically 20 to 30% too narrow, by our tests."], "caution": "The crystal's structure or ground state is in some doubt; see the notes after the results.", "structure": {"cell": {"a": 9.836}, "sites": [["Sc", "8a", 0, 0, 0], ["Sc", "24d", 0.2859, 0, 0.25], ["O", "48e", 0.0955, 0.1415, 0.6311]], "relaxed_in": "r²SCAN", "starting_structure": "a measured one from the Crystallography Open Database"}, "values": {"bulk_modulus_GPa": 182, "shear_modulus_GPa": 86.8, "young_modulus_GPa": 225, "poisson_ratio": 0.29, "elastically_stable": true, "elastic_constants_GPa": {"C11": 287, "C12": 130, "C44": 92.5}, "density_g_per_cm3": 3.85, "hydrostatic_bulk_modulus_GPa": 182, "bulk_modulus_bounds_GPa": [182, 182], "shear_modulus_bounds_GPa": [86.5, 87.1], "universal_anisotropy_index": 0.03, "bulk_over_shear_modulus": 2.1, "young_moduli_along_x_y_z_GPa": [207, 207, 207], "linear_compressibilities_along_x_y_z_per_TPa": [1.83, 1.83, 1.83], "longitudinal_sound_speed_km_per_s": 8.8, "transverse_sound_speed_km_per_s": 4.75, "mean_sound_speed_km_per_s": 5.3, "debye_temperature_K": 691, "minimum_lattice_thermal_conductivity_W_per_m_K": 2.0}, "measured": ["The measured bulk modulus is 189 GPa, by compression in a diamond-anvil cell (quoted by Albayrak, thesis, 2009).", "The measured isotropic shear modulus is 90.5 GPa, on a polycrystal (quoted on the web site ucl.ac.uk).", "The measured isotropic Young's modulus is 228 GPa, at room temperature, from the speeds of sound, on a polycrystal (Albayrak, thesis, 2009).", "The measured isotropic Poisson's ratio is 0.288, at room temperature, from the speeds of sound, on a polycrystal (Albayrak, thesis, 2009).", "The measured longitudinal speed of sound is 8.8 km/s, at room temperature, by ultrasonic pulse-echo, on a polycrystal (Albayrak, thesis, 2009).", "The measured transverse speed of sound is 4.8 km/s, at room temperature, by ultrasonic pulse-echo, on a polycrystal (Albayrak, thesis, 2009).", "Crystals usually soften as they warm, so a modulus that is measured at room temperature tends to lie below the true one at 0 K.", "Measured: Young's modulus 200 GPa (cubic).", "Measured: Young's modulus 229 GPa (powder, sonic resonance).", "Measured: Young's modulus 225 GPa (ceramic).", "Measured: bulk modulus 189 GPa (powder, equation of state).", "Measured: bulk modulus 198 GPa (single crystal, equation of state).", "Measured: density 3.86 g/cm³ (calculated theoretical (pore-free) density).", "Measured: density 3.89 g/cm³ (D5_3).", "Measured: longitudinal speed of sound 8.803 km/s (polycrystal, 99.8% dense, ultrasonic pulse-echo).", "Measured: transverse speed of sound 4.801 km/s (polycrystal, 99.8% dense, ultrasonic pulse-echo)."], "ground_state": {"method": "r²SCAN", "program": "our DFT code", "energy_above_hull_meV_per_atom": 0, "magnetic_order": "none"}, "notes_on_the_results": {"notes": ["The remaining notes are on the crystal's structure and ground state.", "Only estimates put some other structures of this formula higher, so one may still be lower. They rest partly on a stored DFT result in ABINIT's r²SCAN, shifted by a fit to the scale of our DFT code's r²SCAN, and partly on a structure that a learned potential relaxed, and DFT didn't."]}, "run_times": {"this_property": ["Our DFT code, r²SCAN relaxation in a fixed cell for the elastic constants, 3 runs (40 atoms, 4×4×4 k-mesh): from 7 s (1 step) to 1.9 min (4 steps) on 16 vCPUs, summing to 3.4 min."]}}